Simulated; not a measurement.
{"formula": "BaMn2As2", "space_group": "I4/mmm", "property": "relaxed structure and ground state", "method": {"name": "PBE0", "program": "dft", "in_general": "The crystal is relaxed with density functional theory in a plane-wave PAW code, using PBE0, a hybrid functional with a quarter of exact exchange, with spin. DFT starts from a learned potential's guess (PET-MAD or PET-OMat) where that lies near the starting structure, and from the starting structure too where the guess goes far. A few collinear magnetic orders are tried wherever a moment survives, and the relaxation keeps the starting symmetry unless such an order lowers it. All this is at 0 K, for perfectly ordered crystals, without zero-point energy, spin–orbit coupling, a Hubbard U or long-range dispersion forces. Here r²SCAN relaxes each crystal first and searches its magnetic orders. PBE0 then relaxes it again on a coarser k-mesh, and its energy is corrected to the usual mesh by the change that r²SCAN shows between the two. In HSE06, where we tested it, that leaves an error of about 2 meV per atom in an insulator, and up to 20 in a metal. Where both functionals give a crystal no moments and a gap of over 0.15 eV, and r²SCAN shows that the coarser mesh displaces its structure, that is corrected in the same way."}, "values": {"volume_Å3_per_atom": 24.15, "density_g_per_cm3": 5.46, "formation_energy_eV_per_atom": -1.009, "band_gap_eV": 1.69, "least_direct_gap_eV": 2.04, "magnetic_order": "antiferromagnetic", "net_spin_moment_μB_per_formula_unit": 0.0, "largest_atomic_spin_moment_μB": 4.24}, "structure": {"cell": {"a": 4.221, "c": 13.557}, "sites": [["Ba", "2a", 0, 0, 0], ["Mn", "4d", 0, 0.5, 0.25], ["As", "4e", 0, 0, 0.3618]], "relaxed_in": "PBE0", "starting_structure": "a calculated one from the Materials Project", "before_relaxation": {"space_group": "I4/mmm", "cell": {"a": 4.264, "c": 13.381}, "sites": [["Ba", "2a", 0, 0, 0], ["Mn", "4d", 0, 0.5, 0.25], ["As", "4e", 0, 0, 0.3619]]}}, "notes_on_the_results": {"notes": ["Relaxed BaMn₂As₂: space group I4/mmm, 5 atoms in the primitive cell, 24.15 Å³ per atom, 5.46 g/cm³", "Neighbours: Ba has 8 As at 3.52 Å [BaAs₈ cube]. Mn has 4 As at 2.60 Å and 4 Mn at 2.98 Å [MnAs₄ tetrahedron]. As has 4 Mn at 2.60 Å and 4 Ba at 3.52 Å. The shortest Ba–Mn distance is 3.99 Å.", "DFT ends in this structure both from the starting structure and from a learned potential's guess. Those two relaxations were in r²SCAN, from whose result PBE0 went on.", "Formation energy: −1.009 eV per atom, from bcc Ba (space group Im-3m), antiferromagnetic δ-Mn (space group Im-3m, not its usual form) and grey As (space group R-3m).", "Magnetism: antiferromagnetic, with no net moment. Spins are opposed in all of the Mn–Mn pairs at 2.98 Å and in none at 4.22 Å. The spins form alternating (101) layers, 2.0 Å apart. The moments within atomic spheres, whose radii are about 0.4 of each atom's shortest bond and so grow with it, are Mn ±4.24 μB. r²SCAN searched the magnetic orders from seven collinear starts, and its best with opposed spins was then relaxed in PBE0, as were parallel spins. In PBE0 it lies 340 meV per Mn below them, give or take 50 on these k-meshes. So that difference isn't given as the energy between orders. In r²SCAN itself, the best order with opposed spins lies 441 meV per Mn below parallel spins. The parallel state has little or no gap there.", "r²SCAN had relaxed the crystal to 23.37 Å³ per atom.", "Band gap (PBE0): 1.69 eV, indirect, from Γ to a point near k = (0, 0, 0.86). The least direct gap is 2.04 eV, at Γ. On this structure r²SCAN's gap is 0.64 eV, and its least direct gap is 0.89 eV. Here k is in the reciprocal axes of the conventional cell."]}, "run_times": {"this_calculation": ["r²SCAN single point, 16 runs (spin-polarised): from 7 s (5 atoms, 256 k-points, light settings) to 27 s (5 atoms, 800 k-points) on 4 vCPUs, summing to 3.4 min.", "r²SCAN single point (10 atoms, 144 k-points, spin-polarised, light settings): 8 s on 16 vCPUs (AMD EPYC).", "r²SCAN relaxation, 4 runs (5 atoms, spin-polarised): from 11 s (147 k-points, 3 steps) to 31 s (400 k-points, 8 steps) on 4 vCPUs (AMD EPYC), summing to 73 s.", "r²SCAN relaxation (10 atoms, 100 k-points, spin-polarised, 6 steps): 12 s on 16 vCPUs (AMD EPYC).", "PBE0 single point, 2 runs (5 atoms, 75 k-points, spin-polarised): 15 to 33 s each on 16 vCPUs.", "PBE0 single point, 3 runs (5 atoms, 75 k-points, spin-polarised): 53 s to 1.7 min each on 16 vCPUs (Intel Xeon), summing to 3.9 min.", "PBE0 relaxation (5 atoms, 75 k-points, spin-polarised, 4 steps): 68 s on 16 vCPUs (Intel Xeon).", "PBE0 relaxation (5 atoms, 75 k-points, spin-polarised, 4 steps): 2.5 min on 16 vCPUs (AMD EPYC).", "r²SCAN single point with band energies, 2 runs (5 atoms, 400 k-points, spin-polarised): 20 s (bands at 10 k-points) and 26 s (bands at 112 k-points) on 4 vCPUs (AMD EPYC).", "PBE0 single point with band energies, 2 runs (5 atoms, 75 k-points, spin-polarised): 26 s (bands at 1 k-point) and 57 s (bands at 2 k-points) on 16 vCPUs.", "Together these used 3.0 vCPU-hours."]}}